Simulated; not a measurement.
{"formula": "Bi2Ga2Cr2O9", "space_group": "Pbam", "property": "effective masses", "method": {"name": "r²SCAN+U without spin–orbit coupling or phonons, as the bare bands' conductivity masses, averaged over each edge's carriers at 300 K", "program": "The DFT code and BoltzTraP2 26.3.1"}, "notes": ["A carrier's mass is the harmonic mean over directions.", "The distance to the next band is the least at one k-point, among the states within 0.1 eV of the edge.", "Spin–orbit coupling on its heavy atoms can change the masses markedly.", "The moments are held in their order, which a real crystal may have lost at 300 K. Another order, even of nearly the same energy, can halve or double a heavy mass.", "Values are capped at 50 mₑ. A heavier mass is only rough, and the interpolation's noise can make it far too light.", "These masses can depend strongly on the U, and with the same U two codes differed by a quarter in one of our tests. Real carriers in such a crystal may hop as small polarons, which are left out.", "The remaining notes are on the crystal's structure and ground state.", "In our tests on oxides, the gap in r²SCAN with a U missed measured ones by 0.5 eV on average, and was about as often too wide as too narrow.", "With spin–orbit coupling a gap in r²SCAN+U is usually too narrow, so it needn't be nearer the real one than the gap without.", "r²SCAN+U can choose the wrong magnetic order, or give one to a crystal that really has none."], "caution": "Some of these results are doubtful; see the notes after them.", "structure": {"cell": {"a": 7.99, "b": 8.295, "c": 5.909}, "sites": [["Bi", "4g", 0.1746, 0.3301, 0], ["Ga", "4h", 0.1485, 0.6637, 0.5], ["Cr", "4e", 0, 0, 0.2574], ["O", "2d", 0, 0.5, 0.5], ["O", "4g", 0.1468, 0.0708, 0], ["O", "4h", 0.1339, 0.0935, 0.5], ["O", "8i", 0.1302, 0.7935, 0.2435]], "relaxed_in": "r²SCAN+U (U = 1 eV on Cr)", "starting_structure": "a guess, made by putting other elements into another crystal's structure, and relaxing or resizing it with learned potentials"}, "values": {"electron_mass_mₑ": 0.68, "electron_masses_by_direction_mₑ": {"along a": 0.58, "along c": 0.59, "along b": 1.0}, "electron_density_of_states_mass_mₑ": 0.69, "effective_density_of_conduction_states_at_300_K_per_cm3": 1.4e+19, "distance_to_the_next_conduction_band_of_its_spin_eV": 0.51, "hole_mass_mₑ": 3.5, "hole_masses_by_direction_mₑ": {"along b": 1.5, "along a": 5.5, "along c": "over 50"}, "hole_density_of_states_mass_mₑ": 5.9, "effective_density_of_valence_states_at_300_K_per_cm3": 3.6e+20, "distance_to_the_next_valence_band_of_its_spin_eV": 0.0}, "ground_state": {"method": "r²SCAN+U", "program": "dft", "energy_above_hull_meV_per_atom": 0, "magnetic_order": "antiferromagnetic"}, "notes_on_the_results": {"notes": ["Holes: 1.52 mₑ along b, 5.50 along a and 140 along c, with a harmonic mean of 3.54. Their density-of-states mass, with all bands and valleys, is 5.89 mₑ. At the edge's own wavevector, the next band of its spin lies 0.06 eV lower. Among the states within 0.1 eV of the edge, that vertical distance falls to zero.", "The magnetic cell is twice as large as the crystal's primitive cell. That folds the bands, so the next band can be the same one, brought from another wavevector.", "The remaining notes are on the crystal's structure and ground state.", "In rougher runs, whose k-points may differ, another magnetic order lies only 2.1 meV per Cr above the one that is given, and has a gap in r²SCAN+U that is about 0.4 eV wider.", "The ground state's band edges weren't searched for again with spin–orbit coupling, so its gap with that may be too wide."], "on_the_method": {"known_error": "We have no test on magnets or on bands as narrow as its holes', whose masses depend strongly on the functional and the U, and whose real carriers often hop as small polarons."}}, "run_times": {"this_property": ["r²SCAN+U single point with band energies, 9 runs (60 atoms, 64 k-points, spin-polarised): from 37 s (bands at 1 k-point) to 7.2 min (bands at 160 k-points) on 16 vCPUs (AMD EPYC), summing to 34 min.", "BoltzTraP2, band interpolation and Boltzmann transport (60 atoms, 16 bands, 364 irreducible k-points): 3 s on 4 vCPUs (AMD EPYC).", "Together these used 9.1 vCPU-hours."]}}